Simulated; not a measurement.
{"formula": "CaMgIr", "space_group": "Pnma", "property": "plasma frequency and Fermi velocity", "method": {"name": "r²SCAN", "program": "The DFT code and BoltzTraP2 26.3.1", "known_error": "In our tests on 28 metals, its plasma frequencies missed the measured ones by 13% in the median and were mostly too high, most of all in the magnets Fe and FeSn, at 1.7 and 2.6 times the measured."}, "notes": ["BoltzTraP2 interpolated the bands from 156 irreducible k-points. The sums over the Fermi surface are at 300 K, without spin–orbit coupling. The plasma frequency is Drude's, unscreened. All electrons are taken to have one mean free path λ, which isn't calculated. Correlations that make electrons heavier are left out."], "structure": {"cell": {"a": 7.177, "b": 4.171, "c": 8.297}, "sites": [["Ca", "4c", 0.0285, 0.25, 0.1729], ["Mg", "4c", 0.1387, 0.25, 0.5589], ["Ir", "4c", 0.2708, 0.25, 0.8699]], "relaxed_in": "r²SCAN", "starting_structure": "a calculated one from the Alexandria database"}, "values": {"plasma_frequency_eV": 3.17, "rms_fermi_velocity_1e5_m_per_s": 4.18, "resistivity_times_mean_free_path_1e-16_ohm_m2": 22.5, "lowest_plasma_frequency_eV": 3.09, "highest_plasma_frequency_eV": 3.26, "resistivity_times_mean_free_path_along_best_axis_1e-16_ohm_m2": 21.3, "resistivity_times_mean_free_path_along_worst_axis_1e-16_ohm_m2": 24.1}, "ground_state": {"method": "r²SCAN", "program": "dft", "energy_above_hull_meV_per_atom": 63, "magnetic_order": "none"}, "notes_on_the_results": {"notes": ["The plasma frequency is 3.26 eV along c, 3.14 along b and 3.09 along a, with a root mean square of 3.17. On their own k-mesh, these sums have 0.45 states per eV and atom at the Fermi level.", "The resistivity times λ is 21.3 × 10⁻¹⁶ Ω m² along c, 22.2 along b and 24.1 along a, with a harmonic mean of 22.5."]}, "run_times": {"this_property": ["r²SCAN single point with band energies, 3 runs (12 atoms, 200 k-points): from 10 s (bands at 69 k-points) to 15 s (bands at 320 k-points) on 16 vCPUs (AMD EPYC), summing to 38 s.", "BoltzTraP2, band interpolation and Boltzmann transport, 2 runs (12 atoms): 5 s (5 bands, 156 irreducible k-points) and 6 s (4 bands, 69 irreducible k-points) on 4 vCPUs (AMD EPYC).", "Together these used 11 vCPU-minutes."]}}